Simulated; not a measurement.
{"molecule": "VI3", "what": "How vanadium triiodide ionises, takes up an electron and breaks into ions, in the gas", "formula": "I3V", "about": "Each species is calculated as one molecule in vacuum, in its lowest form found. Molecules are chosen to fill series, and some have never been made.", "series": ["The ions of MI3, in the gas", "The ions of VX3, in the gas", "The ions of VIₙ, in the gas", "Ions by the loss of I from MI3, in the gas", "Ions by the loss of X from VX3, in the gas", "Ions by the loss of I from VIₙ, in the gas"], "method": {"program": "PySCF 2.15.1, with density fitting. Our own code converges most of its orbitals, by direct minimisation, moves the atoms, and does some of its sums in a faster order.", "structures": "Relaxed in ωB97X-D3(BJ) and def2-TZVP (def2-SVP on C and H past 12 atoms), with core potentials beyond Kr, and with diffuse s and p functions for an anion. Differences of its forces gave the harmonic vibrations. Hirshfeld's charges and spins rest on spherical, spin-restricted Hartree–Fock atoms in their ground configurations, with fractional fillings.", "search": "A neutral's shapes, conformers and spins were searched with the learned potential OrbMol-v2, and then with DFT. Each ion was relaxed in its likely spins, first in def2-SVP, from the neutral's structure, from forms that the potential proposed and, with up to 8 atoms, from stretched and bent ones. It's the lowest form that any start reached, even if its bonds changed. Other isomers weren't searched for, and may lie lower.", "energies": "Differences of single points on those structures, with all electrons and scalar relativity (X2C), in x2c-TZVPPall with diffuse s, p and d functions (on H, x2c-TZVPall with a diffuse s). Each electronic state is the lowest found in ωB97X-D3(BJ), and the other methods start from it. Open shells are unrestricted, and so is a singlet where that was found to lower it. The main method is ωB97M-V, whose VV10 term is added after convergence, and B2GP-PLYP is a double hybrid. Each species has the spin that is lowest in ωB97M-V, unless all three other functionals put another lower. PBE0, and r²SCAN more so, tend to spread a hole or an extra electron too widely, which makes such ions too stable. An anion counts only if it holds its electron, in ωB97M-V and at its own structure, since the energy of one that doesn't depends on the basis.", "CCSD(T)": "On BHandHLYP's determinant of the same state, in x2c-QZVPPall with diffuse s to f functions (on H, x2c-TZVPPall with diffuse s and p). The empty orbitals are cut to the natural ones with fillings over about 10⁻⁴, and MP2 adds the rest. The valence is correlated, with the outer core of groups 1 to 12 and the filled d shell of groups 13 and 14. It isn't extrapolated to a complete basis.", "shared_terms": "Every method's value includes the same spin–orbit shift, from two-component X2C with Boettger's screening, in a split-valence basis, with 30% exact and 70% non-collinear Slater exchange, whose spin part is scaled where a transition metal's spin would otherwise change. In tests that scaling itself lowered a state by up to 0.14 eV (2% of an ionisation energy), and which states had it isn't recorded. The shift can also miss much of a degenerate level's lowering, which matters most in small radicals of heavy metals. Adiabatic values and thresholds are for 0 K, with the same unscaled zero-point energies. Vertical ones have none. An affinity is positive where the anion lies below the neutral.", "neutrals_whose_search_was_refined_in_PBE0-D3(BJ)_in_dft": ["VI3", "VI2"]}, "checks_against_measurements": ["On 24 measured vertical ionisation energies of transition metals' compounds (d⁰ and d¹⁰ halides and oxides, metallocenes and two carbonyls), ωB97M-V is off by a mean of 0.22 eV (2.3%), which passes the limit of 5% that was set beforehand, as do its trends. It had no case like this one, so this counts as unchecked.", "On 23 measured adiabatic ionisation energies of transition metals' compounds (small oxides, carbonyls, Cp compounds and three monofluorides), ωB97M-V is off by a mean of 0.22 eV (2.9%), which passes the limit of 5% that was set beforehand, as do its trends. It had no case like this one, so this counts as unchecked.", "On 36 measured adiabatic electron affinities of transition metals' compounds (mostly oxides and carbonyls, with only two halides), ωB97M-V is off by a mean of 0.20 eV (9.8%), which passes the limit of 12% that was set beforehand, as do its trends. It had no case like this one, so this counts as unchecked.", "On 14 measured vertical detachment energies (two thirds of them of metal halides' closed-shell anions), ωB97M-V is off by a mean of 0.13 eV (2.7%), but that is too few to judge. It gave no value for 1 more. Its mean signed error is -2.0%, and its largest is 0.22 eV. Its differences between related molecules are 17% off, and 5 of the 5 that are clearly not zero have the right sign. The other methods' mean errors are PBE0-D3(BJ) 11.1% on 14, r²SCAN-D4 15.0% on 14, B2GP-PLYP-D3(BJ) 5.4% on 14, CCSD(T) 1.2% on 14.", "On 16 measured thresholds of dissociative ionisation (of halomethanes, three hydrides and three carbonyls), ωB97M-V is off by a mean of 0.25 eV (2.1%), which passes the limit of 3% that was set beforehand, as do its trends. It had no case like this one, so this counts as unchecked.", "Vertical affinities and the other thresholds have no check of their own."], "check_of_the_search": "120 of these molecules, of up to 25 atoms, were drawn at random and calculated again from other starts, with twice the search. Of 63 main-group ones, 59 kept their ionisation energies and adiabatic affinity within 0.05 eV (about 0.5% of an ionisation energy), and in 1 a value changed by over 0.2 eV or only one search found the ion. Of 57 with a transition metal, 54 kept their ionisation energies and adiabatic affinity within 0.05 eV (about 0.5% of an ionisation energy), and in none a value changed by over 0.2 eV or only one search found the ion.", "check_in_a_second_code": "Psi4 1.11 repeated ωB97M-V's single points for 56 small molecules drawn at random, from its own first guess and with no search for the electronic state. Of 99 adiabatic ionisation energies and affinities, 88 agree within 0.02 eV (about 0.2% of an ionisation energy, or 1% of an affinity), and 9 differ by over 0.1 eV. In 8 of those Psi4's total energies are the higher, as they would be if it stopped in a higher state. The median difference is 0.3 meV. ", "doubts": ["ωB97X-D3(BJ)'s bonds from iodine to heavy atoms are often 1 to 2% shorter than PBE0-D3(BJ)'s, and probably too short and stiff. We estimate that this lowers every method's vertical affinity and detachment energy by about 0.05 eV for each iodine, and by up to 0.3 eV (10 to 17%) in SnI4.", "Some of these results are doubtful; see the notes after them."], "ionisation": {"vertical_ionisation_energy": {"eV": {"ωB97M-V": 8.89, "PBE0-D3(BJ)": 8.45, "r²SCAN-D4": 7.99, "B2GP-PLYP-D3(BJ)": 8.01, "CCSD(T)": 8.13}, "agreement": "They agree on its sign, and span 0.90 eV (10% of ωB97M-V's).", "of_which_eV": {"spin–orbit": -0.12}}, "adiabatic_ionisation_energy": {"eV": {"ωB97M-V": 8.79, "PBE0-D3(BJ)": 8.44, "r²SCAN-D4": 8.05, "B2GP-PLYP-D3(BJ)": 7.74, "CCSD(T)": 8.09}, "agreement": "They agree on its sign, and span 1.05 eV (12% of ωB97M-V's).", "of_which_eV": {"zero-point": 0.01, "spin–orbit": -0.08}}, "the_ion's_relaxation_from_the_neutral's_structure_in_ωB97M-V_eV": -0.15, "the_orbital_that_is_emptied_in_ωB97M-V": {"percent_on": {"V 3d": 63, "I 5p": 35}, "rms_radius_Å": 1.7, "without_that_electron_it_is_a": "doublet"}}, "attachment": {"vertical_electron_affinity": {"eV": {"ωB97M-V": 3.17, "PBE0-D3(BJ)": 2.92, "r²SCAN-D4": 2.63, "B2GP-PLYP-D3(BJ)": 2.85, "CCSD(T)": 2.83}, "agreement": "They agree on its sign, and span 0.54 eV (17% of ωB97M-V's).", "of_which_eV": {"spin–orbit": -0.04}}, "adiabatic_electron_affinity": {"eV": {"ωB97M-V": 3.66, "PBE0-D3(BJ)": 3.35, "r²SCAN-D4": 3.09, "B2GP-PLYP-D3(BJ)": 3.34, "CCSD(T)": 3.29}, "agreement": "They agree on its sign, and span 0.57 eV (16% of ωB97M-V's).", "of_which_eV": {"zero-point": 0.01, "spin–orbit": -0.04}}, "anion's_vertical_detachment_energy": {"eV": {"ωB97M-V": 3.89, "PBE0-D3(BJ)": 3.61, "r²SCAN-D4": 3.27, "B2GP-PLYP-D3(BJ)": 3.52, "CCSD(T)": 3.59}, "agreement": "They agree on its sign, and span 0.62 eV (16% of ωB97M-V's).", "of_which_eV": {"spin–orbit": -0.07}}, "the_ion's_relaxation_from_the_neutral's_structure_in_ωB97M-V_eV": -0.48, "the_extra_electron's_orbital_in_the_relaxed_anion_in_ωB97M-V": {"percent_on": {"V 3d": 90, "V 4s": 7}, "rms_radius_Å": 1.1, "without_that_electron_it_is_a": "triplet"}}, "breaking": {"a_threshold_is": "The least energy that an electron has to bring, for two parts at rest in their lowest forms. An ion can appear later than that, since no barrier or rate of breaking is calculated, and attachment happens only at the molecule's resonances, which aren't calculated either. A negative threshold means that the step gives out energy. To break a bond into neutrals or an ion pair, an electron usually has to excite the molecule first, which can take several eV more than the energy given. Only the breaks that are listed were calculated, and another, such as one within a ligand or the loss of H2 or HX, may need less.", "breaks": [{"parts": [{"species": "VI2", "name": "vanadium diiodide", "spins": {"VI2": "quartet", "VI2⁺": "triplet", "VI2⁻": "quintet"}, "in_ωB97M-V_eV": {"adiabatic ionisation energy": 8.77, "adiabatic electron affinity": 2.1}}, {"species": "I", "name": "iodine atom", "spins": {"I": "doublet", "I⁺": "triplet", "I⁻": "singlet"}, "in_ωB97M-V_eV": {"adiabatic ionisation energy": 10.32, "adiabatic electron affinity": 2.92}}], "thresholds": [{"bond dissociation energy at 0 K": "VI3 → VI2 + I", "eV": {"ωB97M-V": 1.81, "PBE0-D3(BJ)": 2.11, "r²SCAN-D4": 2.35, "B2GP-PLYP-D3(BJ)": 2.12, "CCSD(T)": 2.11}, "agreement": "They agree on its sign, and span 0.54 eV (30% of ωB97M-V's).", "of_which_eV": {"zero-point": -0.02, "spin–orbit": -0.26}}, {"dissociative ionisation": "e⁻ + VI3 → VI2⁺ + I + 2 e⁻", "eV": {"ωB97M-V": 10.58, "PBE0-D3(BJ)": 10.63, "r²SCAN-D4": 10.6, "B2GP-PLYP-D3(BJ)": 10.85, "CCSD(T)": 10.62}, "agreement": "They agree on its sign, and span 0.27 eV (3% of ωB97M-V's).", "of_which_eV": {"zero-point": -0.02, "spin–orbit": -0.34}, "dissociation_energy_of_VI3⁺_into_these_in_ωB97M-V_eV": 1.79}, {"dissociative ionisation": "e⁻ + VI3 → VI2 + I⁺ + 2 e⁻", "eV": {"ωB97M-V": 12.13, "PBE0-D3(BJ)": 12.47, "r²SCAN-D4": 12.74, "B2GP-PLYP-D3(BJ)": 12.39, "CCSD(T)": 12.37}, "agreement": "They agree on its sign, and span 0.61 eV (5% of ωB97M-V's).", "of_which_eV": {"zero-point": -0.02, "spin–orbit": -0.47}, "dissociation_energy_of_VI3⁺_into_these_in_ωB97M-V_eV": 3.34}, {"dissociative attachment": "e⁻ + VI3 → VI2⁻ + I", "eV": {"ωB97M-V": -0.29, "PBE0-D3(BJ)": 0.01, "r²SCAN-D4": 0.35, "B2GP-PLYP-D3(BJ)": 0.13, "CCSD(T)": 0.16}, "agreement": "They disagree on its sign, and span 0.64 eV (221% of ωB97M-V's).", "of_which_eV": {"zero-point": -0.03, "spin–orbit": -0.28}, "dissociation_energy_of_VI3⁻_into_these_in_ωB97M-V_eV": 3.37}, {"dissociative attachment": "e⁻ + VI3 → VI2 + I⁻", "eV": {"ωB97M-V": -1.11, "PBE0-D3(BJ)": -0.86, "r²SCAN-D4": -0.65, "B2GP-PLYP-D3(BJ)": -0.79, "CCSD(T)": -0.83}, "agreement": "They agree on its sign, and span 0.46 eV (41% of ωB97M-V's).", "of_which_eV": {"zero-point": -0.02, "spin–orbit": 0.05}, "dissociation_energy_of_VI3⁻_into_these_in_ωB97M-V_eV": 2.55}, {"ion pair": "e⁻ + VI3 → VI2⁺ + I⁻ + e⁻", "eV": {"ωB97M-V": 7.66, "PBE0-D3(BJ)": 7.66, "r²SCAN-D4": 7.6, "B2GP-PLYP-D3(BJ)": 7.94, "CCSD(T)": 7.68}, "agreement": "They agree on its sign, and span 0.34 eV (4% of ωB97M-V's).", "of_which_eV": {"zero-point": -0.02, "spin–orbit": -0.03}}]}], "notes": ["In ωB97M-V the lowest dissociative ionisation here is e⁻ + VI3 → VI2⁺ + I + 2 e⁻, at 10.58 eV. It's the lowest in the other methods too.", "In ωB97M-V the lowest dissociative attachment here is e⁻ + VI3 → VI2 + I⁻, at -1.11 eV. It's the lowest in the other methods too."]}, "structures": [{"species": "VI3", "spin": "triplet", "⟨S²⟩_in_ωB97M-V": 2.05, "spins_relaxed": ["singlet", "triplet"], "electronic_energies_of_other_low_spins_over_this_one_eV": {"singlet": {"ωB97M-V": 0.46, "PBE0-D3(BJ)": 0.44, "r²SCAN-D4": 0.42, "B2GP-PLYP-D3(BJ)": 0.34, "note": "This is a mixture of spins (⟨S²⟩ is 0.96 in ωB97M-V), so the pure singlet's gap may differ much. It's probably about twice as large."}}, "in_ωB97X-D3(BJ)": {"parts": [{"part": "V", "count": 1, "Hirshfeld_charge_e": 0.27, "Hirshfeld_spin": 2.0}, {"part": "I", "count": 3, "distances_Å": {"V–I": 2.492}, "Hirshfeld_charge_e": -0.1, "Hirshfeld_spin": 0.01}], "angles_degrees": {"I–V–I": [118, 121]}, "zero_point_energy_eV": 0.06, "harmonic_wavenumbers_cm⁻¹": "38 44 59 160 319 354", "atoms_Å": "V 0.000 0.000 0.000; I -0.533 -0.196 -2.427; I 1.771 1.552 0.799; I -1.277 -1.422 1.600"}}, {"species": "VI3⁺", "spin": "doublet", "⟨S²⟩_in_ωB97M-V": 0.85, "spins_relaxed": ["doublet", "quartet"], "electronic_energies_of_other_low_spins_over_this_one_eV": {"quartet": {"ωB97M-V": 0.49, "PBE0-D3(BJ)": 0.7, "r²SCAN-D4": 1.09, "B2GP-PLYP-D3(BJ)": 1.34}}, "starts_relaxed": {"by the learned potential": 36, "by DFT": 14}, "in_ωB97X-D3(BJ)": {"parts": [{"part": "V", "count": 1, "Hirshfeld_charge_e": 0.32, "Hirshfeld_spin": 1.37}, {"part": "I", "count": 3, "distances_Å": {"V–I": 2.385}, "Hirshfeld_charge_e": 0.23, "Hirshfeld_spin": -0.12}], "angles_degrees": {"I–V–I": [118, 119]}, "zero_point_energy_eV": 0.073, "harmonic_wavenumbers_cm⁻¹": "30 56 56 206 416 416", "atoms_Å": "V 0.000 0.000 0.000; I -0.242 -0.359 -2.345; I 1.864 1.269 0.775; I -1.021 -1.541 1.505"}}, {"species": "VI3⁻", "spin": "quartet", "⟨S²⟩_in_ωB97M-V": 3.76, "spins_relaxed": ["doublet", "quartet"], "starts_relaxed": {"by the learned potential": 22, "by DFT": 13}, "in_ωB97X-D3(BJ)": {"parts": [{"part": "V", "count": 1, "Hirshfeld_charge_e": 0.1, "Hirshfeld_spin": 2.82}, {"part": "I", "count": 3, "distances_Å": {"V–I": 2.633}, "Hirshfeld_charge_e": -0.37, "Hirshfeld_spin": 0.06}], "angles_degrees": {"I–V–I": [118]}, "zero_point_energy_eV": 0.052, "harmonic_wavenumbers_cm⁻¹": "32 33 71 146 275 275", "atoms_Å": "V 0.000 0.000 0.000; I -0.288 -0.421 -2.584; I 2.112 1.355 0.799; I -1.064 -1.741 1.665"}}], "notes_on_the_results": {"doubts": ["ωB97M-V is 0.76 eV from CCSD(T) for the vertical ionisation energy (and over 0.35 eV for the adiabatic electron affinity, the adiabatic ionisation energy and 1 threshold), so the main value is unsure.", "CCSD(T) is unsure, since its triples move it by 0.93 eV for the vertical ionisation energy (and over 0.6 eV for the adiabatic ionisation energy and 4 thresholds).", "The spin–orbit shift, which is only rough for a transition metal's ions, is 0.47 eV for e⁻ + VI3 → VI2 + I⁺ + 2 e⁻ (and over 0.3 eV for 1 more threshold).", "In B2GP-PLYP-D3(BJ), VI3 slid away from the electronic state that it started in.", "In the reference determinant of B2GP-PLYP-D3(BJ), VI3⁺ is a mixture of spins (⟨S²⟩ is 1.02, against 0.75 for a pure doublet), which makes B2GP-PLYP-D3(BJ) less sure.", "In the reference determinant of CCSD(T), VI2⁺ is a mixture of spins (⟨S²⟩ is 2.25, against 2.00 for a pure triplet), which makes CCSD(T) and B2GP-PLYP-D3(BJ) less sure.", "In B2GP-PLYP-D3(BJ), VI2⁻ slid away from the electronic state that it started in.", "In ωB97M-V, VI3⁺ at the neutral's structure is a mixture of spins (⟨S²⟩ is 0.97, against 0.75 for a pure doublet), and no energy is corrected for that."]}, "run_times": ["ωB97X-D3(BJ) relaxations of a neutral species, with its vibrations, and its single points in four functionals and with spin–orbit coupling, and its ions at that structure, its Hartree–Fock orbitals and its dipole in small fields, in PySCF (4 atoms): 1,636 s on 8 vCPUs (AMD EPYC).", "CCSD(T) in a quadruple-zeta basis, in PySCF, 6 runs (4 atoms): 901 to 1,234 s each on 16 vCPUs (AMD EPYC, Intel Xeon).", "search over the ions' shapes, conformers and spins, with the learned potential OrbMol-v2, 2 runs (3 to 4 atoms): 28 to 30 s each on 4 vCPUs (AMD EPYC).", "ωB97X-D3(BJ) relaxations of a cation, with its vibrations, and its single points in four functionals and with spin–orbit coupling, in PySCF (4 atoms): 1,580 s on 8 vCPUs (AMD EPYC).", "ωB97X-D3(BJ) relaxations of an anion, with its vibrations, and its single points in four functionals and with spin–orbit coupling, in PySCF (4 atoms): 1,422 s on 8 vCPUs (Intel Xeon).", "ωB97X-D3(BJ) relaxations of a neutral species, with its vibrations, and its single points in four functionals and with spin–orbit coupling, and its ions at that structure, its Hartree–Fock orbitals and its dipole in small fields, in PySCF, 2 runs (1 to 3 atoms): 43 to 1,433 s each on 4 vCPUs (AMD EPYC).", "CCSD(T) in a quadruple-zeta basis, in PySCF, 6 runs (3 atoms): 197 to 444 s each on 8 vCPUs (AMD EPYC).", "ωB97X-D3(BJ) relaxations of a cation, with its vibrations, and its single points in four functionals and with spin–orbit coupling, in PySCF, 2 runs (1 to 3 atoms): 61 to 1,163 s each on 4 vCPUs (AMD EPYC).", "ωB97X-D3(BJ) relaxations of an anion, with its vibrations, and its single points in four functionals and with spin–orbit coupling, in PySCF, 2 runs (1 to 3 atoms): 39 to 1,172 s each on 4 vCPUs (AMD EPYC).", "CCSD(T) in a quadruple-zeta basis, in PySCF, 3 runs (1 atoms): 11 to 45 s each on 4 vCPUs (AMD EPYC)."]}